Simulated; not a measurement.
{"formula": "MgTi2Mo", "space_group": "P4/mmm", "property": "magnetic ground state among collinear orders", "method": {"name": "r²SCAN", "program": "dft", "known_error": "On metals with no moment on V to Ni or in an f shell in our tests, it told rightly whether a magnet has a net moment or is an antiferromagnet in 4 of 7, gave moments to 7 of 18 that have no magnetic order, and made weak magnets' moments several times too large. Its competing phases and elements may have used any of our builds. Put on one zero, their energies agreed within 0.13 meV per atom in nine of ten, but about one magnetic run in fifty ended in another state."}, "values": {"magnetic_order": "none", "kind_of_order_is_decided_in_this_method": true, "net_moment_μB_per_formula_unit": 0.0}, "structure": {"cell": {"a": 3.244, "c": 6.74}, "sites": [["Mg", "1a", 0, 0, 0], ["Ti", "2h", 0.5, 0.5, 0.2911], ["Mo", "1b", 0, 0, 0.5]], "relaxed_in": "r²SCAN", "starting_structure": "a calculated one from the Alexandria database"}, "ground_state": {"method": "r²SCAN", "program": "dft", "energy_above_hull_meV_per_atom": 49}, "notes_on_the_results": {"notes": ["No lower state came from starting with parallel or opposed spins. The first, coarse run had moments, which died in the relaxation."]}}